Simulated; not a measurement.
{"formula": "SrRhSbO6", "space_group": "P312", "property": "band gap and magnetic moments under pressure", "method": {"name": "r²SCAN, from cells of slightly less and more volume with the shape and atoms relaxed, at 0 K", "program": "dft", "known_error": "In our tests of r²SCAN on nine mostly stiff crystals without moments, the gap's dE/d ln V was on average 1.0 eV from the measured one and its dE/dP 7 meV per GPa, though a soft crystal's error per GPa can be many times that, and those tests say nothing of a magnet's slopes."}, "notes": ["The remaining notes are on the crystal's structure and ground state.", "The ground state's two gaps alone don't show whether spin–orbit coupling has inverted the bands.", "The magnetic orders were compared without spin–orbit coupling, which is strong on Rh, and can change which is lowest.", "r²SCAN can choose the wrong magnetic order, or give one to a crystal that really has none."], "caution": "Some of these results are doubtful; see the notes after them.", "structure": {"cell": {"a": 5.234, "c": 5.391}, "sites": [["Sr", "1a", 0, 0, 0], ["Rh", "1d", "1/3", "2/3", 0.5], ["Sb", "1f", "2/3", "1/3", 0.5], ["O", "6l", 0.0049, 0.3805, 0.2962]], "relaxed_in": "r²SCAN", "starting_structure": "a calculated one from the Alexandria database"}, "values": {"gap_slope_with_pressure_meV_per_GPa": -1.5, "gap_slope_with_log_volume_eV": 0.13, "least_direct_gap_slope_with_log_volume_eV": -0.12, "log_moment_slope_with_log_volume": 0.12, "hydrostatic_bulk_modulus_GPa": 90.5}, "ground_state": {"method": "r²SCAN", "program": "dft", "energy_above_hull_meV_per_atom": 82, "band_gap_eV": 0.18, "band_gap_with_spin_orbit_eV": 0.09, "magnetic_order": "antiferromagnetic"}, "notes_on_the_results": {"notes": ["With 1% less and more volume (steps of 0.01 in ln V), and the shape and atoms relaxed, in the same magnetic order, the pressure changes by +0.92 and −0.88 GPa, which is a bulk modulus of 90.5 GPa. Each 1% of volume changes a by 0.15% and c by 0.69%.", "The r²SCAN gap changes by −1 meV when squeezed and by +1 meV when stretched, so dE/d ln V is 0.13 eV and dE/dP is −1.5 meV per GPa.", "The least direct gap changes by +1 meV when squeezed and by −1 meV when stretched, so its dE/d ln V is −0.12 eV and its dE/dP is 1.4 meV per GPa.", "The integral of the spin density's size, which is 0.23 μB per atom, changes by −0.12% when squeezed and by +0.11% when stretched, so d ln m/d ln V is 0.12.", "A slope of under 1 eV in the volume is within the method's error, so even its sign is unsure.", "Spin–orbit coupling may invert the bands, and these values, which leave it out, could then be far off.", "The remaining notes are on the crystal's structure and ground state.", "Without a U, the gap in r²SCAN of a compound with moments on an open d shell can be several times too narrow."]}, "run_times": {"this_property": ["r²SCAN relaxation in a fixed cell, 5 runs (18 atoms, 196 k-points, spin-polarised): from 15 s (1 step) to 27 s (4 steps) on 16 vCPUs (AMD EPYC), summing to 99 s.", "r²SCAN single point with band energies, 3 runs (18 atoms, 196 k-points, spin-polarised): from 24 s (bands at 73 k-points) to 26 s (bands at 72 k-points) on 16 vCPUs (AMD EPYC), summing to 75 s.", "Together these used 46 vCPU-minutes."]}}